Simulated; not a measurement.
{"formula": "CH8N4O4S", "space_group": "P-1", "property": "orbital make-up of the electronic states", "method": {"name": "r²SCAN+rVV10, with Löwdin's projections of the states", "program": "our DFT code", "known_error": "In our tests on 61 crystals, our DFT code and VASP agreed within 0.05 eV on a centre and 1 point on a share nine times in ten, but another choice of orbitals often changes a share by 10 to 60% of itself, and typically moves a centre by 0.1 eV, or by 0.3 for an early metal's d and 0.7 for a metal's p."}, "notes": ["Our DFT code projects the states on free atoms' orbitals, made orthogonal by Löwdin's method, and our own script averages over energy, so counts and shares are approximate.", "A shell's centre is the mean energy of the middle 80% of its filled states, over all its element's atoms, and its marks are the means around their 10% and 90% points. Its count includes its share of the bonds, so a formally empty shell has one too.", "What a shell has below the lowest energy that is counted, as in the 2s bands of N, O and F, is left out, so its count can be short.", "Energies are from the valence-band top, and states are counted down to −12 eV. A shell may have gaps between its marks, so its centre is a mean and needn't be a level. Weight in a distant band can pull a mark far out, and the centre too.", "The shares of the highest filled and the lowest empty state are means over any states that are degenerate with them. Those within 0.3 eV can differ, since a flatter band nearby can outweigh that state.", "The rest of the states lies in shells that aren't named, such as most elements' outer s, or in no orbital, as between the atoms.", "The remaining notes are on the crystal's structure and ground state.", "In a crystal of molecules, the gap in r²SCAN+rVV10 was typically 35 to 45% narrower than by G₀W₀ in our tests."], "values": {"filled_shells": {"C 2p": {"electrons_per_atom": 1.8, "centre_eV": -6.1, "lower_mark_eV": -9.2, "upper_mark_eV": -4.0}, "H 1s": {"electrons_per_atom": 0.5, "centre_eV": -7.46, "lower_mark_eV": -10.0, "upper_mark_eV": -4.8}, "O 2p": {"electrons_per_atom": 4.9, "centre_eV": -2.46, "lower_mark_eV": -6.5, "upper_mark_eV": -0.2}, "N 2p": {"electrons_per_atom": 3.9, "centre_eV": -5.59, "lower_mark_eV": -9.6, "upper_mark_eV": -0.5}, "S 3p": {"electrons_per_atom": 1.2, "centre_eV": -5.64, "lower_mark_eV": -6.9, "upper_mark_eV": -4.0}}, "shares_within_0.3_eV_of_the_valence_band_top_percent": {"O 2p": 76, "N 2p": 22, "the rest": 1}, "shares_within_0.3_eV_of_the_conduction_band_bottom_percent": {"C 2p": 46, "N 2p": 37, "H 1s": 4, "O 2p": 1, "the rest": 12}, "shares_of_the_highest_filled_state_percent": {"O 2p": 59, "N 2p": 39, "the rest": 2}, "shares_of_the_lowest_empty_state_percent": {"C 2p": 46, "N 2p": 36, "H 1s": 4, "O 2p": 1, "the rest": 13}}, "structure": {"cell": {"a": 5.87, "b": 7.38, "c": 7.606, "alpha": 106.92, "beta": 103.09, "gamma": 94.4}, "sites": [["C", "2i", 0.1722, 0.41, 0.2511], ["H", "2i", 0.0868, 0.7511, 0.689], ["H", "2i", 0.0997, 0.6454, 0.1681], ["H", "2i", 0.1425, 0.5283, 0.7131], ["H", "2i", 0.1655, 0.0355, 0.2389], ["H", "2i", 0.2751, 0.1904, 0.4689], ["H", "2i", 0.3883, 0.5963, 0.1902], ["H", "2i", 0.4238, 0.2665, 0.1572], ["H", "2i", 0.4641, 0.0849, 0.3457], ["O", "2i", 0.0585, 0.1485, 0.8692], ["O", "2i", 0.2638, 0.2988, 0.6918], ["O", "2i", 0.2569, 0.9603, 0.6473], ["O", "2i", 0.4881, 0.1962, 0.9434], ["N", "2i", 0.0304, 0.6268, 0.7101], ["N", "2i", 0.2205, 0.5581, 0.194], ["N", "2i", 0.3048, 0.1417, 0.3328], ["N", "2i", 0.35, 0.3028, 0.2727], ["S", "2i", 0.2669, 0.1503, 0.7904]], "relaxed_in": "r²SCAN+rVV10", "starting_structure": "a calculated one from the Materials Project"}, "ground_state": {"method": "r²SCAN+rVV10", "program": "our DFT code", "energy_above_hull_meV_per_atom": 97, "magnetic_order": "none"}, "run_times": {"this_property": ["Our DFT code, r²SCAN+rVV10 single point with density of states (36 atoms, 80 k-points, 640-point k-mesh for the density of states): 2.2 min on 16 vCPUs (Intel Xeon)."]}}